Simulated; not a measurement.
{"property": "formation energy and charge levels of a defect in a 2D semiconductor or insulator", "host": "monolayer MoTe₂ (2H)", "formula": "MoTe2", "defect": "Br on a site of Te beside a vacancy on a site of Te in the same plane of atoms", "symbol": "Br_Te–v_Te", "series": ["Atoms on a site of Te, beside a vacancy on a site of Te in the same plane of atoms, in monolayer MoTe₂, with what is put in changing", "Monolayers with Br on the site of an anion beside a vacancy on the site of an anion in the same plane of atoms, with the host changing"], "method": "Plane-wave PAW DFT in our DFT code, on a free-standing monolayer that repeats only in its plane, with no symmetry and no vibrations. r²SCAN+rVV10 made 106 rough relaxations in a cell of 36 sites at one k-point, from different sites, remade bonds, random moves and net spins, and from the lowest neutral shapes among 120 relaxations in a learned potential. The search had no starts from the learned potential PET-MAD. In 3,051 other cases its starts gave a neutral form over 0.1 eV (4% of a typical gap) below the other first starts' in 1.0%, and such a form of another defect in 2.4%. That test covered only neutral states. r²SCAN+rVV10 relaxed the lowest few at each charge in the main cell of 108 sites at Γ, and HSE06, which has no dispersion here, relaxed the lowest few of those, and each charge's shape at the next. r²SCAN+rVV10 also tried HSE06's lowest. rev-vdW-DF2 relaxed only r²SCAN+rVV10's lowest, or failing that HSE06's. Each of these three functionals has its own lattice, which is held. Forces were brought under 0.025 eV/Å. The charges from −2 to +2 were tried. The screened hybrid is a single point on HSE06's structure. It is r²SCAN with a share of exact exchange that follows the sheet's calculated screening, from 5% at short range to 100% at long range. Spin–orbit coupling is only in the values that name it, which are single points with any moment along the normal. Each listed charge's lowest state in the main cell was tested by our DFT code's search for lower electronic states. A charged cell is corrected to a lone defect by our own form of the dielectric-slab correction (after Komsa and others, Phys. Rev. X 4, 031044), with r²SCAN+rVV10's static polarisabilities and the far atoms' potentials.", "lab_check_and_known_error": "This kind missed its lab check for levels, sites and ionisation energies, and passed it for the type of doping. The levels were measured by tunnelling in Mo and W dichalcogenides on substrates, while these sheets are free, and are themselves uncertain by 0.1 to 0.35 eV. With spin–orbit shifts added, HSE06's one-electron levels missed 21 measured depths by 0.30 eV on average (14% of the gap, against a mark of 10%), mostly by being shallower, and ordered 87% of clearly different pairs rightly. Its charge transition levels missed 12 by 0.29 eV (15%), the screened hybrid's by 0.27 (14%), and both ordered only 55% rightly. HSE06 had the measured type of doping in 24 of 26 cases, and the site, shape or spin in 10 of 14, some of them measured on thicker crystals, and two hosts' ionisation energies missed by 3% on average. Before doubtful measurements were set aside those were 25 of 29, 10 of 15 and, for three hosts, 6%. No formation energy was checked against a measurement. In r²SCAN+rVV10, and mostly in Mo and W dichalcogenides, a cell about twice as large moved formation energies and levels by 0.02 eV on average (under 1% of the mean energy or gap), though a shallow carrier's can move by 0.2. In that functional VASP repeated 49 formation energies to 0.02 eV on average (0.7% of their mean size), and 99 levels to under 0.01 eV (0.3% of the gap). In 59 cases from across this kind, a search with three times the starts found an HSE06 state that was over 0.1 eV lower (4% of a typical gap) at 10 of 195 charges, by up to 0.85 eV, though at none in a Mo or W dichalcogenide.", "definitions": "A defect counts as named while its guests stay near their sites and no other atom leaves its own by most of a bond. Other defects of the same atoms, such as swaps, weren't searched in full. Charge transition levels are thermodynamic, between the lowest shapes and spins found at each charge, and include the weakly screened energy of charging a sheet in vacuum. Of the band gaps, only the screened hybrid's and G₀W₀'s have that energy too, so a level just beyond another method's edge (a negative depth) can be inside a free sheet's gap. The screened hybrid's depths can be a few tenths of an eV too large, as its gap is mostly wider than G₀W₀'s and lacks spin–orbit coupling. A substrate or a dielectric would narrow the gap, and make donors and acceptors shallower. A carrier spreads over the cell if its mean weight on the outer half of the atoms is over 60% of that on all. A charge that is only such a carrier isn't counted, and a method that doesn't hold a charge has no value for its levels. A defect that is positive at mid-gap acts as a donor, and one that is negative as an acceptor, while a neutral one may still be a deep trap. There two charges are given where a level lies within 0.1 eV, and a neutral defect's spread carrier counts as given up. The screening length is 2π times the in-plane polarisability. One-electron levels are Kohn–Sham eigenvalues above that method's valence band, aligned by the far atoms with no charge correction. They're among the ten bands on either side of the last filled one, less those that spread over the cell. Without spin or spin–orbit coupling each holds two electrons. HSE06's solid reservoirs have r²SCAN+rVV10's cells, which are scaled to its own minimum unless they hold layers, chains or molecules. In a limit that is rich in one of the host's elements, the monolayer sets the other's, and no further compound is considered. A method in which the monolayer is unstable against its elements has no such limits. Heights count from the bent sheet, and nearest atoms are in Å from the defect's middle, with z along the normal. Moments are Hirshfeld's. A small v is a vacancy.", "notes": ["Br_Te–v_Te(0) has opposed moments in HSE06, which favours them, so it may be a broken-symmetry stand-in for the true spin state. Its largest moment is 1.1 μB there, and 0.9 in r²SCAN+rVV10.", "Br_Te–v_Te(-1) has another spin within 0.05 eV in HSE06, so its spin is undecided.", "Br_Te–v_Te(-1) has opposed moments in HSE06, which favours them, so it may be a broken-symmetry stand-in for the true spin state. Its largest moment is 1.0 μB there, and 0.9 in r²SCAN+rVV10.", "Br_Te–v_Te(-2) has opposed moments in HSE06, which favours them, so it may be a broken-symmetry stand-in for the true spin state. Its largest moment is 1.4 μB there, and 1.2 in r²SCAN+rVV10.", "In r²SCAN+rVV10 the level to the charge +2 lies well inside the valence band, and isn't listed."], "host_values": {"lattice_constants_Å": {"HSE06": [3.512], "r²SCAN+rVV10": [3.54], "rev-vdW-DF2": [3.538]}, "bonds_in_HSE06_Å": {"Mo–Te": [2.7]}, "band_gap_eV": {"HSE06": 1.57, "screened hybrid": 1.9, "r²SCAN+rVV10": 1.17, "rev-vdW-DF2": 1.11, "r²SCAN+rVV10 with spin–orbit coupling": 1.04, "G₀W₀ from r²SCAN, on HSE06's structure": 1.67}, "valence_band_from_the_vacuum_eV": {"HSE06": -5.22, "screened hybrid": -5.4, "r²SCAN+rVV10": -5.08, "rev-vdW-DF2": -5.08, "r²SCAN+rVV10 with spin–orbit coupling": -4.95}, "static_screening_length_in_r²SCAN+rVV10_Å": 67.6, "carriers_trapped_by_the_perfect_sheet": {"about": "In the same cells and methods, the sheet with no defect was searched for a pair of holes or of electrons that traps itself, from joined atoms and broken bonds, and in HSE06 for a single carrier, from a few distortions. A positive depth means that they are lower trapped than in the band, and a negative one that the state is metastable. No barrier to trapping was calculated, and none of this was checked against a measurement.", "states": [{"carriers": "an electron", "structure_in_HSE06": "No bond is made or broken. The largest moment is 0.78 μB, on Mo.", "transition": "(0/-1)", "below_the_conduction_band_eV": {"HSE06": -0.06, "screened hybrid": 0.02}}, {"carriers": "two electrons", "structure_in_HSE06": "No bond is made or broken. The largest moment is 0.80 μB, on Mo.", "transition": "(0/-2)", "below_the_conduction_band_eV": {"HSE06": -0.33, "screened hybrid": -0.24}}]}, "formation_energy_eV_per_formula_unit": {"HSE06": -1.0, "r²SCAN+rVV10": -0.66, "rev-vdW-DF2": -0.53}}, "formation_energy_when_neutral_eV": {"from solid Br (Cmce) and solid Te (P3_121)": {"HSE06": 2.82, "r²SCAN+rVV10": 2.78, "rev-vdW-DF2": 2.75}, "on the two limits": "They are lower bounds, since a guest's own compounds with the host's elements may form first, which can raise them by several eV.", "Mo-rich, with Br from solid Br (Cmce)": {"HSE06": 1.82, "r²SCAN+rVV10": 2.12, "rev-vdW-DF2": 2.22}, "Te-rich, with Br from solid Br (Cmce)": {"HSE06": 2.82, "r²SCAN+rVV10": 2.78, "rev-vdW-DF2": 2.75}}, "energy_to_part_it_into_its_two_neutral_defects_eV": {"HSE06": 0.5, "r²SCAN+rVV10": 0.45, "rev-vdW-DF2": 0.39}, "charge_with_the_Fermi_level_at_mid_gap": {"HSE06": "0", "screened hybrid": "0", "r²SCAN+rVV10": "0", "rev-vdW-DF2": "0"}, "charges_stable_within_the_gap": {"HSE06": [1, 0, -1], "screened hybrid": [1, 0, -1]}, "charge_transition_levels": [{"transition": "(+1/0)", "from_the_vacuum_eV": {"HSE06": -4.86, "screened hybrid": -4.75, "r²SCAN+rVV10": -4.77, "rev-vdW-DF2": -4.67, "r²SCAN+rVV10 with spin–orbit coupling": -4.74}, "above_the_valence_band_eV": {"HSE06": 0.35, "screened hybrid": 0.65, "r²SCAN+rVV10": 0.3, "rev-vdW-DF2": 0.41, "r²SCAN+rVV10 with spin–orbit coupling": 0.2}, "below_the_conduction_band_eV": {"HSE06": 1.22, "screened hybrid": 1.26, "r²SCAN+rVV10": 0.87, "rev-vdW-DF2": 0.7, "r²SCAN+rVV10 with spin–orbit coupling": 0.84}}, {"transition": "(0/-1)", "from_the_vacuum_eV": {"HSE06": -3.98, "screened hybrid": -3.94, "r²SCAN+rVV10": -3.98, "rev-vdW-DF2": -3.93, "r²SCAN+rVV10 with spin–orbit coupling": -3.97}, "above_the_valence_band_eV": {"HSE06": 1.24, "screened hybrid": 1.46, "r²SCAN+rVV10": 1.09, "rev-vdW-DF2": 1.15, "r²SCAN+rVV10 with spin–orbit coupling": 0.98}, "below_the_conduction_band_eV": {"HSE06": 0.33, "screened hybrid": 0.45, "r²SCAN+rVV10": 0.08, "rev-vdW-DF2": -0.04, "r²SCAN+rVV10 with spin–orbit coupling": 0.06}}, {"transition": "(-1/-2)", "from_the_vacuum_eV": {"HSE06": -3.38, "screened hybrid": -3.1, "r²SCAN+rVV10": -3.31, "rev-vdW-DF2": -3.13, "r²SCAN+rVV10 with spin–orbit coupling": -3.31}, "above_the_valence_band_eV": {"HSE06": 1.84, "screened hybrid": 2.3, "r²SCAN+rVV10": 1.76, "rev-vdW-DF2": 1.95, "r²SCAN+rVV10 with spin–orbit coupling": 1.64}, "below_the_conduction_band_eV": {"HSE06": -0.27, "screened hybrid": -0.4, "r²SCAN+rVV10": -0.59, "rev-vdW-DF2": -0.84, "r²SCAN+rVV10 with spin–orbit coupling": -0.6}, "notes_on_the_results": {"caution": ["In HSE06 and the screened hybrid the perfect sheet's own level for trapped electrons is deeper than this one or within 0.2 eV of it, so in this step the defect holds them little better, if at all."]}}], "agreement_of_the_methods": "HSE06, r²SCAN+rVV10 and rev-vdW-DF2 agree on the sign of the formation energy from the elements, and span 0.07 eV, or 2% of the largest. HSE06, screened hybrid, r²SCAN+rVV10 and rev-vdW-DF2 agree on its charge at mid-gap. From the vacuum, the 4 functionals' (+1/0) levels span 0.19 eV, or 12% of HSE06's gap. From the vacuum, the 4 functionals' (0/-1) levels span 0.05 eV, or 3% of HSE06's gap. From the vacuum, the 4 functionals' (-1/-2) levels span 0.28 eV, or 18% of HSE06's gap.", "states": [{"charge": 1, "method": "HSE06", "net_spin_μB": 0, "structure": "One Br lies 0.20 Å inwards and 0.13 Å sideways from a site of Te, with 3 Mo at 2.55 and 2.60 (×2) Å. A site of Te is empty, and around it Mo–Mo is 3.18, 3.21 and 3.23 Å, against 3.51 Å in the perfect sheet. The two sites are 3.52 Å apart, in one plane of atoms.", "Bader_charges_e": ["Br -0.49"], "one_electron_levels_in_the_gap_eV": {"HSE06": ["1.20: empty, 73% on Mo, 25% on Te", "1.24: empty, 71% on Mo, 28% on Te"], "r²SCAN+rVV10 with spin–orbit coupling": ["0.69 (×2): empty", "0.73 (×2): empty"]}, "charge_correction_eV": 0.64, "nearest_atoms": ["Br 0.84 -1.47 1.51", "Mo 2.60 -0.55 -0.10", "Mo -0.82 -0.39 -0.18", "Mo 0.89 -3.56 -0.05", "Mo 0.75 2.37 -0.16", "Mo -2.46 2.39 -0.16", "Te -2.50 -1.42 1.69", "Te 2.50 1.45 1.68", "Te 0.84 4.36 1.69", "Te -2.54 4.38 1.69", "Te -4.22 1.48 1.70", "Te 0.87 -1.57 -1.91", "Te 4.36 -1.54 1.73", "Te 2.64 -4.57 1.76", "Te -0.84 -4.57 1.77", "Te -0.86 1.46 -2.07"]}, {"charge": 0, "method": "HSE06", "net_spin_μB": 1, "structure": "One Br lies 0.22 Å inwards and 0.11 Å sideways from a site of Te, with 3 Mo at 2.57 and 2.60 (×2) Å. A site of Te is empty, and around it Mo–Mo is 3.34, 3.37 and 3.48 Å, against 3.51 Å in the perfect sheet. The two sites are 3.52 Å apart, in one plane of atoms.", "largest_moments_μB": ["Mo 1.13", "Mo 0.93", "Mo -0.80", "Mo -0.35", "Mo -0.08"], "Bader_charges_e": ["Br -0.51"], "one_electron_levels_in_the_gap_eV": {"HSE06": ["0.13: up, filled, 68% on Mo, 32% on Te", "1.53: up, empty, 75% on Mo, 24% on Te", "1.40: down, empty, 76% on Mo, 22% on Te"], "r²SCAN+rVV10 with spin–orbit coupling": ["0.25: filled", "0.96 (×2): empty"]}, "nearest_atoms": ["Br 0.84 -1.48 1.50", "Mo 2.64 -0.55 -0.08", "Mo 0.91 -3.56 -0.06", "Mo -0.88 -0.53 -0.20", "Mo -2.50 2.43 -0.14", "Mo 0.84 2.50 -0.18", "Te 2.53 1.48 1.68", "Te -2.53 4.41 1.71", "Te -4.23 1.48 1.71", "Te -2.54 -1.46 1.72", "Te 0.85 4.42 1.71", "Te 0.92 -1.58 -1.92", "Te 4.38 -1.54 1.75", "Te 2.64 -4.57 1.76", "Te -0.84 -4.56 1.75", "Te -0.83 1.46 -1.99"], "next_states_found": [{"higher_by_eV": {"HSE06": 0.22}, "net_spin_μB": 3, "structure": "One Br lies 0.18 Å inwards and 0.05 Å sideways from a site of Te, with 3 Mo at 2.58 (×2) and 2.59 Å. A site of Te is empty, and around it Mo–Mo is 3.66, 3.68 and 3.70 Å, against 3.51 Å in the perfect sheet. The two sites are 3.51 Å apart, in one plane of atoms. Its moments are opposed (a broken-symmetry state), so this isn't a true gap between multiplets."}]}, {"charge": -1, "method": "HSE06", "net_spin_μB": 2, "structure": "One Br lies 0.20 Å inwards and 0.11 Å sideways from a site of Te, with 3 Mo at 2.57, 2.59 and 2.61 Å. A site of Te is empty, and around it Mo–Mo is 3.38, 3.41 and 3.43 Å, against 3.51 Å in the perfect sheet. The two sites are 3.51 Å apart, in one plane of atoms.", "largest_moments_μB": ["Mo 1.02", "Mo 0.87", "Mo 0.82", "Mo -0.36", "Mo -0.27", "Mo -0.22", "Mo -0.08"], "Bader_charges_e": ["Br -0.52"], "one_electron_levels_in_the_gap_eV": {"HSE06": ["0.37: up, filled, 72% on Mo, 27% on Te", "0.45: up, filled, 71% on Mo, 28% on Te", "0.36: down, filled, 75% on Mo, 23% on Te"], "r²SCAN+rVV10 with spin–orbit coupling": ["0.19: filled", "0.45: filled", "0.52: filled"]}, "charge_correction_eV": 0.64, "nearest_atoms": ["Br 0.86 -1.47 1.50", "Mo 2.65 -0.57 -0.10", "Mo -0.83 -0.51 -0.21", "Mo 0.90 -3.56 -0.06", "Mo -2.56 2.45 -0.18", "Mo 0.85 2.43 -0.20", "Te -2.53 -1.44 1.68", "Te 2.51 1.45 1.69", "Te 0.83 4.38 1.68", "Te -2.55 4.40 1.69", "Te -4.25 1.48 1.69", "Te 0.92 -1.59 -1.94", "Te -0.85 -4.56 1.75", "Te 2.63 -4.57 1.76", "Te 4.37 -1.55 1.74", "Te -0.87 1.46 -2.02"], "next_states_found": [{"higher_by_eV": {"HSE06": 0.04}, "net_spin_μB": 0, "structure": "One Br lies 0.23 Å inwards and 0.16 Å sideways from a site of Te, with 3 Mo at 2.62 (×2) and 2.65 Å. A site of Te is empty, and around it Mo–Mo is 3.33, 3.51 and 3.57 Å, against 3.51 Å in the perfect sheet. The two sites are 3.52 Å apart, in one plane of atoms. Its moments are opposed (a broken-symmetry state), so this isn't a true gap between multiplets."}, {"higher_by_eV": {"HSE06": 0.08}, "net_spin_μB": 2, "structure": "One Mo lies 0.08 Å along the normal and 1.30 Å sideways from a site of Mo, with 1 Br at 2.60 Å, 6 Te at 2.68, 2.70, 2.72, 2.83, 2.96 and 3.09 Å and 2 Mo at 2.71 Å. One Te lies 0.06 Å from the sheet's middle plane, with 3 Mo at 2.60 (×2) and 2.83 Å. One Br lies 0.08 Å inwards and 0.26 Å sideways from a site of Te, with 3 Mo at 2.60, 2.62 and 2.66 Å. A site of Te is empty, and around it Mo–Mo is 4.10 Å, against 3.51 Å in the perfect sheet. A site of Te is empty, and around it Mo–Mo is 4.10 Å, against 3.51 Å in the perfect sheet. Its moments are opposed (a broken-symmetry state), so this isn't a true gap between multiplets."}]}, {"charge": -2, "method": "HSE06", "net_spin_μB": 3, "structure": "One Mo lies 1.17 Å sideways from a site of Mo, with 1 Br at 2.60 Å, 6 Te at 2.67, 2.71 (×2), 2.75 and 3.17 (×2) Å and 2 Mo at 2.79 Å. One Te lies in the sheet's middle plane, in a hollow, with 3 Mo at 2.60 (×2) and 2.75 Å. One Br lies 0.14 Å inwards and 0.23 Å sideways from a site of Te, with 3 Mo at 2.60 (×2) and 2.62 Å. A site of Te is empty, and around it Mo–Mo is 4.08 Å, against 3.51 Å in the perfect sheet. A site of Te is empty, and around it Mo–Mo is 4.08 Å, against 3.51 Å in the perfect sheet.", "largest_moments_μB": ["Mo 1.38", "Mo 1.38", "Mo 1.34", "Mo -0.66", "Mo -0.59", "Mo 0.39", "Mo -0.33"], "Bader_charges_e": ["Mo +0.74", "Te -0.40", "Br -0.51"], "one_electron_levels_in_the_gap_eV": {"HSE06": ["0.11: up, filled, 67% on Mo, 33% on Te", "0.22: up, filled, 60% on Mo, 39% on Te", "0.26: up, filled, 60% on Mo, 39% on Te", "0.66: up, filled, 75% on Mo, 24% on Te", "1.50: up, empty, 68% on Mo, 32% on Te", "0.17: down, filled, 71% on Mo, 29% on Te", "0.34: down, filled, 65% on Mo, 33% on Te"], "r²SCAN+rVV10 with spin–orbit coupling": ["0.09: filled", "0.14: filled", "0.18: filled", "0.34 (×2): filled", "0.65: filled", "1.02: empty"]}, "charge_correction_eV": 2.53, "nearest_atoms": ["Mo -0.39 -1.86 -0.04", "Te -0.40 0.89 -0.03", "Br 1.59 -1.71 1.64", "Mo -2.44 2.51 -0.01", "Mo 1.65 2.50 0.00", "Mo 3.35 -0.73 -0.01", "Mo 1.67 -3.74 -0.02", "Te -2.37 -1.72 -1.84", "Te -2.35 -1.71 1.81", "Te 1.59 -1.70 -1.88", "Mo -2.45 -3.76 -0.01", "Te -0.39 -4.56 -1.67", "Te -0.39 -4.54 1.65", "Te 3.20 1.29 1.83", "Te 5.00 -1.75 1.81", "Te 3.24 -4.78 1.85", "Te 1.37 4.37 1.87", "Te 1.37 4.37 -1.87", "Te -2.16 4.37 1.86", "Te -2.16 4.38 -1.88", "Te -3.98 1.29 1.83", "Te -3.98 1.30 -1.85", "Te 3.20 1.29 -1.83", "Mo -4.13 -0.70 -0.01"], "next_states_found": [{"higher_by_eV": {"HSE06": 0.05}, "net_spin_μB": 3, "structure": "One Mo lies 0.07 Å along the normal and 1.24 Å sideways from a site of Mo, with 1 Br at 2.60 Å, 6 Te at 2.69 (×2), 2.71, 2.84, 2.99 and 3.11 Å and 2 Mo at 2.71 and 2.73 Å. One Te lies 0.05 Å from the sheet's middle plane, with 3 Mo at 2.62 (×2) and 2.84 Å. One Br lies 0.09 Å inwards and 0.27 Å sideways from a site of Te, with 3 Mo at 2.60, 2.63 and 2.66 Å. A site of Te is empty, and around it Mo–Mo is 4.41 Å, against 3.51 Å in the perfect sheet. A site of Te is empty, and around it Mo–Mo is 4.41 Å, against 3.51 Å in the perfect sheet. Its moments are opposed (a broken-symmetry state), so this isn't a true gap between multiplets."}, {"higher_by_eV": {"HSE06": 0.07}, "net_spin_μB": 1, "structure": "One Mo lies 0.07 Å along the normal and 1.27 Å sideways from a site of Mo, with 1 Br at 2.61 Å, 6 Te at 2.67, 2.69, 2.71, 2.86, 2.98 and 3.10 Å and 2 Mo at 2.71 Å. One Te lies 0.06 Å from the sheet's middle plane, with 3 Mo at 2.64 (×2) and 2.86 Å. One Br lies 0.08 Å inwards and 0.25 Å sideways from a site of Te, with 3 Mo at 2.62 (×2) and 2.66 Å. A site of Te is empty, and around it Mo–Mo is 4.23 Å, against 3.51 Å in the perfect sheet. A site of Te is empty, and around it Mo–Mo is 4.23 Å, against 3.51 Å in the perfect sheet. Its moments are opposed (a broken-symmetry state), so this isn't a true gap between multiplets."}]}], "lowest_neutral_shapes_of_the_search": [{"method": "r²SCAN+rVV10, roughly, in the small cell", "above_the_lowest_eV": 0.0, "net_spin_μB": 1, "structure": "One Br lies 0.19 Å inwards and 0.10 Å sideways from a site of Te, with 3 Mo at 2.59, 2.62 and 2.64 Å. A site of Te is empty, and around it Mo–Mo is 3.33, 3.35 and 3.47 Å, against 3.54 Å in the perfect sheet. The two sites are 3.54 Å apart, in one plane of atoms."}, {"method": "r²SCAN+rVV10, roughly, in the small cell", "above_the_lowest_eV": 0.25, "net_spin_μB": 1, "structure": "One Mo lies in the sheet's middle plane, in a hollow, with 1 Br at 2.61 Å, 2 Mo at 2.64 and 2.66 Å and 6 Te at 2.68, 2.71 (×2), 2.94 (×2) and 2.98 Å. One Te lies in the sheet's middle plane, with 3 Mo at 2.60 (×2) and 2.98 Å. One Br lies 0.12 Å inwards and 0.18 Å sideways from a site of Te, with 3 Mo at 2.61 (×2) and 2.67 Å. A site of Mo is empty, and around it Te–Te is 3.64 and 3.88 Å, against 3.54 and 3.59 Å in the perfect sheet. A site of Te is empty, and around it Mo–Mo is 3.99 Å, against 3.54 Å in the perfect sheet. A site of Te is empty, and around it Mo–Mo is 3.99 Å, against 3.54 Å in the perfect sheet. Of the host's atoms, these have drawn together: Mo–Mo from 3.54 to 3.18 Å."}, {"method": "r²SCAN+rVV10, roughly, in the small cell", "above_the_lowest_eV": 0.42, "net_spin_μB": 3, "structure": "One Te lies 1.72 Å inwards and 0.11 Å sideways from a site of Te, with 3 Mo at 2.58, 2.60 and 2.63 Å. One Br lies 0.10 Å inwards and 0.08 Å sideways from a site of Te, with 3 Mo at 2.62 Å. A site of Te is empty, and around it Mo–Mo is 4.39, 4.53 and 4.59 Å, against 3.54 Å in the perfect sheet. Of the host's atoms, these have drawn together: Mo–Mo from 3.54 to 2.95 Å, Mo–Mo from 3.54 to 3.09 Å, Mo–Mo from 3.54 to 3.13 Å and Mo–Mo from 3.54 to 3.14 Å."}, {"method": "r²SCAN+rVV10, roughly, in the small cell", "above_the_lowest_eV": 0.55, "net_spin_μB": 1, "structure": "One Te lies 1.77 Å inwards and 0.08 Å sideways from a site of Te, with 3 Mo at 2.56 and 2.59 (×2) Å. One Br lies 0.05 Å inwards and 0.05 Å sideways from a site of Te, with 3 Mo at 2.56 and 2.59 (×2) Å. A site of Te is empty, and around it Mo–Mo is 4.43, 4.45 and 4.53 Å, against 3.54 Å in the perfect sheet. Of the host's atoms, these have drawn together: Mo–Mo from 3.54 to 3.10 Å, Mo–Mo from 3.54 to 3.11 Å (×2), Mo–Mo from 3.54 to 3.13 Å and Mo–Mo from 3.54 to 3.18 Å."}], "run_times": ["r²SCAN+rVV10 single point in our DFT code (36 atoms): 14 s on 4 vCPUs (AMD EPYC).", "r²SCAN+rVV10 rough relaxations of the search, up to eight in turn, in our DFT code, 22 runs (35 atoms): 74 to 2,086 s each on 4 vCPUs (AMD EPYC 9755).", "relaxations with a learned potential, and not DFT (35 atoms): 7 s on one shared H100.", "r²SCAN+rVV10 single point in our DFT code, 6 runs (107 to 108 atoms): 43 to 220 s each on 16 vCPUs (AMD EPYC, AMD EPYC 9755).", "r²SCAN+rVV10 relaxation in our DFT code, 22 runs (107 atoms): 158 to 957 s each on 16 vCPUs (AMD EPYC 9755, Intel Xeon 6975P-C).", "HSE06 single point in our DFT code (108 atoms): 14 s on one H100.", "HSE06 relaxation in our DFT code, 20 runs (107 atoms): 13 to 50 s each on one H100.", "HSE06 search for a lower electronic state in our DFT code, 6 runs (107 atoms): 50 to 115 s each on one H100.", "r²SCAN+rVV10 search for a lower electronic state in our DFT code, 6 runs (107 atoms): 604 to 2,507 s each on 16 vCPUs (AMD EPYC 9755).", "screened hybrid single point in our DFT code (108 atoms): 31 s on one H200.", "screened hybrid single point with a search for a lower electronic state in our DFT code, 4 runs (107 atoms): 55 to 150 s each on one H100.", "rev-vdW-DF2 single point in our DFT code (108 atoms): 26 s on 16 vCPUs (AMD EPYC).", "rev-vdW-DF2 relaxation with a search for a lower electronic state in our DFT code, 4 runs (107 atoms): 147 to 560 s each on 16 vCPUs (AMD EPYC 9755).", "r²SCAN+rVV10 spin–orbit single point in our DFT code (108 atoms): 15 s on one H200.", "r²SCAN+rVV10 spin–orbit single point with a search for a lower electronic state in our DFT code, 4 runs (107 atoms): 30 to 74 s each on one H100."]}